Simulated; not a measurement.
{"formula": "BiInS3", "space_group": "P2_1/m", "property": "shifts of the vibrations at Γ with pressure", "method": {"name": "harmonic modes at Γ, from force constants by displacements in r²SCAN+rVV10, in cells with 2% less and more volume, with the shape and atoms relaxed", "program": "The DFT code, with our own scripts for the modes and their slopes", "known_error": "In our tests on 14 insulators without moments, half of 62 measured slopes, all under 10 cm⁻¹ per GPa, were met within 0.4, and nine in ten within 1.1."}, "notes": ["A Grüneisen parameter is −d ln ν/d ln V, and a slope is that times the frequency over the bulk modulus, both at zero pressure and 0 K.", "Under 50 cm⁻¹ neither a Grüneisen parameter nor a slope counts as a value, since a small error in the forces can change them much.", "In our tests, two codes' Grüneisen parameters differed by up to 0.15 for lines above 170 cm⁻¹, and mostly by up to 0.4 for those from 90 to 150, and none under 90 was compared. For a line near 90 cm⁻¹ that pressure softens fast, they were −5.9 and −4.4.", "Polar modes are taken at their transverse frequencies.", "The cell's angles change too, so the axes' changes needn't add up to the volume's.", "The vibrations are calculated without spin–orbit coupling, which can shift them with such heavy atoms.", "The remaining notes are on the crystal's structure and ground state.", "Without spin–orbit coupling, the gap in r²SCAN+rVV10 of a compound of Pb, Bi or Po can be far wider than the real one, as it is in PbTe and Bi₂Te₃.", "With spin–orbit coupling a gap in r²SCAN+rVV10 is usually too narrow, so it needn't be nearer the real one than the gap without."], "caution": "The crystal's structure or ground state is in some doubt; see the notes after the results.", "values": {"highest_mode_slope_cm-1_per_GPa": 6.4, "highest_mode_gruneisen_parameter": 0.78, "least_gruneisen_parameter_of_modes_from_50_cm-1": 0.27, "modes": [{"frequency_cm-1": 41, "symmetry": "Ag", "allowed_in": "Raman", "gruneisen_parameter": null, "slope_cm-1_per_GPa": null, "kinetic_energy_and_motion": "Bi 81%"}, {"frequency_cm-1": 50, "symmetry": "Au", "allowed_in": "infrared", "gruneisen_parameter": null, "slope_cm-1_per_GPa": null, "kinetic_energy_and_motion": "In 43%, Bi 40%, S 17%"}, {"frequency_cm-1": 56, "symmetry": "Bg", "allowed_in": "Raman", "gruneisen_parameter": 0.6, "slope_cm-1_per_GPa": 0.8, "kinetic_energy_and_motion": "Bi 93%"}, {"frequency_cm-1": 63, "symmetry": "Bu", "allowed_in": "infrared", "gruneisen_parameter": 1.5, "slope_cm-1_per_GPa": 2.6, "kinetic_energy_and_motion": "In 41%, Bi 40%, S 19%"}, {"frequency_cm-1": 77, "symmetry": "Bg", "allowed_in": "Raman", "gruneisen_parameter": 0.5, "slope_cm-1_per_GPa": 1.1, "kinetic_energy_and_motion": "In 82%, S 15%"}, {"frequency_cm-1": 78, "symmetry": "Ag", "allowed_in": "Raman", "gruneisen_parameter": 0.9, "slope_cm-1_per_GPa": 1.9, "kinetic_energy_and_motion": "In 80%"}, {"frequency_cm-1": 78, "symmetry": "Bu", "allowed_in": "infrared", "gruneisen_parameter": 2.7, "slope_cm-1_per_GPa": 5.7, "kinetic_energy_and_motion": "Bi 40%, In 31%, S 29%"}, {"frequency_cm-1": 103, "symmetry": "Ag", "allowed_in": "Raman", "gruneisen_parameter": 1.0, "slope_cm-1_per_GPa": 2.7, "kinetic_energy_and_motion": "Bi 78%, S 16%"}, {"frequency_cm-1": 123, "symmetry": "Ag", "allowed_in": "Raman", "gruneisen_parameter": 0.8, "slope_cm-1_per_GPa": 2.5, "kinetic_energy_and_motion": "In 51%, S 39%"}, {"frequency_cm-1": 124, "symmetry": "Au", "allowed_in": "infrared", "gruneisen_parameter": 1.6, "slope_cm-1_per_GPa": 5.2, "kinetic_energy_and_motion": "S 87%; stretches Bi–S and In–S"}, {"frequency_cm-1": 154, "symmetry": "Bg", "allowed_in": "Raman", "gruneisen_parameter": 1.2, "slope_cm-1_per_GPa": 4.8, "kinetic_energy_and_motion": "S 96%; stretches Bi–S"}, {"frequency_cm-1": 176, "symmetry": "Bu", "allowed_in": "infrared", "gruneisen_parameter": 0.74, "slope_cm-1_per_GPa": 3.5, "kinetic_energy_and_motion": "S 74%, In 25%; stretches Bi–S and In–S"}, {"frequency_cm-1": 178, "symmetry": "Ag", "allowed_in": "Raman", "gruneisen_parameter": 0.55, "slope_cm-1_per_GPa": 2.6, "kinetic_energy_and_motion": "S 72%, In 16%; stretches Bi–S"}, {"frequency_cm-1": 191, "symmetry": "Bu", "allowed_in": "infrared", "gruneisen_parameter": 1.49, "slope_cm-1_per_GPa": 7.5, "kinetic_energy_and_motion": "S 93%; stretches Bi–S and In–S"}, {"frequency_cm-1": 191, "symmetry": "Au", "allowed_in": "infrared", "gruneisen_parameter": 0.68, "slope_cm-1_per_GPa": 3.5, "kinetic_energy_and_motion": "S 78%, In 22%; stretches In–S"}, {"frequency_cm-1": 207, "symmetry": "Bu", "allowed_in": "infrared", "gruneisen_parameter": 1.14, "slope_cm-1_per_GPa": 6.3, "kinetic_energy_and_motion": "S 77%, In 23%; stretches In–S"}, {"frequency_cm-1": 209, "symmetry": "Bg", "allowed_in": "Raman", "gruneisen_parameter": 0.57, "slope_cm-1_per_GPa": 3.2, "kinetic_energy_and_motion": "S 90%; stretches In–S"}, {"frequency_cm-1": 215, "symmetry": "Ag", "allowed_in": "Raman", "gruneisen_parameter": 0.97, "slope_cm-1_per_GPa": 5.5, "kinetic_energy_and_motion": "S 86%; stretches In–S"}, {"frequency_cm-1": 219, "symmetry": "Au", "allowed_in": "infrared", "gruneisen_parameter": 0.61, "slope_cm-1_per_GPa": 3.6, "kinetic_energy_and_motion": "S 95%; stretches Bi–S"}, {"frequency_cm-1": 241, "symmetry": "Bg", "allowed_in": "Raman", "gruneisen_parameter": 0.62, "slope_cm-1_per_GPa": 4.0, "kinetic_energy_and_motion": "S 94%; stretches In–S and Bi–S"}, {"frequency_cm-1": 241, "symmetry": "Ag", "allowed_in": "Raman", "gruneisen_parameter": 0.89, "slope_cm-1_per_GPa": 5.7, "kinetic_energy_and_motion": "S 79%, In 19%; stretches In–S"}, {"frequency_cm-1": 252, "symmetry": "Bu", "allowed_in": "infrared", "gruneisen_parameter": 0.27, "slope_cm-1_per_GPa": 1.8, "kinetic_energy_and_motion": "S 83%; stretches Bi–S"}, {"frequency_cm-1": 271, "symmetry": "Ag", "allowed_in": "Raman", "gruneisen_parameter": 0.62, "slope_cm-1_per_GPa": 4.5, "kinetic_energy_and_motion": "S 97%; stretches In–S and Bi–S"}, {"frequency_cm-1": 274, "symmetry": "Ag", "allowed_in": "Raman", "gruneisen_parameter": 0.7, "slope_cm-1_per_GPa": 5.1, "kinetic_energy_and_motion": "S 91%; stretches Bi–S"}, {"frequency_cm-1": 277, "symmetry": "Bu", "allowed_in": "infrared", "gruneisen_parameter": 0.74, "slope_cm-1_per_GPa": 5.4, "kinetic_energy_and_motion": "S 93%; stretches In–S"}, {"frequency_cm-1": 292, "symmetry": "Bu", "allowed_in": "infrared", "gruneisen_parameter": 0.51, "slope_cm-1_per_GPa": 4.0, "kinetic_energy_and_motion": "S 86%; stretches Bi–S and In–S"}, {"frequency_cm-1": 308, "symmetry": "Ag", "allowed_in": "Raman", "gruneisen_parameter": 0.78, "slope_cm-1_per_GPa": 6.4, "kinetic_energy_and_motion": "S 97%; stretches In–S and Bi–S"}], "bulk_modulus_GPa": 38, "percent_change_of_axes_for_1_percent_of_volume": {"a": 0.38, "b": 0.18, "c": 0.41}}, "structure": {"cell": {"a": 6.535, "b": 3.887, "c": 9.791, "beta": 92.66}, "sites": [["Bi", "2e", 0.1092, 0.25, 0.3512], ["In", "2e", 0.7436, 0.25, 0.9946], ["S", "2e", 0.0713, 0.25, 0.851], ["S", "2e", 0.4269, 0.25, 0.1474], ["S", "2e", 0.748, 0.25, 0.4799]], "relaxed_in": "r²SCAN+rVV10", "starting_structure": "a calculated one from the Materials Project"}, "ground_state": {"method": "r²SCAN+rVV10", "program": "dft", "energy_above_hull_meV_per_atom": 29, "magnetic_order": "none"}, "notes_on_the_results": {"notes": ["A separate calculation of its harmonic spectrum, by frozen waves, found no imaginary mode at its own wavevectors.", "The remaining notes are on the crystal's structure and ground state.", "The crystal lies 29 meV per atom above another structure of this formula, one built by analogy with a form of InSbS₃, in space group Pnma."]}, "run_times": {"this_property": ["r²SCAN+rVV10 relaxation in a fixed cell, 9 runs (10 atoms, 150 k-points): from 10 s (4 steps) to 21 s (6 steps) on 16 vCPUs (AMD EPYC), summing to 2.5 min.", "r²SCAN+rVV10 finite-difference Γ-point phonons with their ground state, 3 runs (10 atoms, 60 k-points): 41 s to 2.6 min each on 16 vCPUs, summing to 4.4 min.", "Together these used 1.8 vCPU-hours."]}}